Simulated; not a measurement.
{"formula": "Nb2VTe4Se2", "space_group": "P3m1", "property": "relaxed structure and formation energy", "method": {"name": "r²SCAN+rVV10", "program": "dft", "known_error": "On layered crystals in our tests, it missed measured formation enthalpies by 0.08 eV per atom and volumes by 1.9% on average. Its competing phases and elements may have used any of our builds. Put on one zero, their energies agreed within 0.13 meV per atom in nine of ten, but about one magnetic run in fifty ended in another state."}, "notes": ["A learned potential took the relaxation's first steps, and DFT finished it. No distortion of lower symmetry was looked for, except any that an order of spins or orbitals brings, so the crystal may be unstable against one.", "The values with spin–orbit coupling rest on a further run, with no atom moved and the spins started along c. All the others leave it out.", "The hull is built from a list of measured and predicted phases of these elements, in the same method. Most of those were relaxed by a learned potential and then loosely by DFT, which in a few left the potential's cell as it was.", "In our tests the cohesive energies of 22 transition metals missed by 0.4 eV per atom on average, and a compound carries its elements' errors in proportion.", "The states at the Fermi level are averaged over about 0.1 eV.", "A label such as Nb1 counts that element's sites, in the structure's order.", "The formation energy is relative to bcc Nb, bcc V, trigonal Te and trigonal Se.", "Our list of phases has no other structure of this formula, so none was compared.", "Without a U, r²SCAN+rVV10 can turn an insulating sulfide or selenide with moments into a metal, as r²SCAN did GaV₄S₈ in our tests, though most such metals had no gap in HSE06 either.", "r²SCAN+rVV10 can give a metal moments that are too large, or that the real one lacks, and can choose the wrong order."], "caution": "Some of these results are doubtful; see the notes after them.", "values": {"formation_energy_eV_per_atom": -0.587, "energy_above_hull_meV_per_atom": 141, "cohesive_energy_eV_per_atom": 4.35, "band_gap_eV": 0.0, "states_at_fermi_level_per_eV_per_atom": 0.38, "unenhanced_sommerfeld_coefficient_mJ_per_K2_per_mol_of_atoms": 0.89, "density_g_per_cm3": 6.45, "volume_Å3_per_atom": 25.88, "magnetic_order": "ferromagnetic", "kind_of_order_is_decided_in_this_method": false, "net_moment_μB_per_formula_unit": 2.83, "formation_energy_with_spin_orbit_eV_per_atom": -0.585, "band_gap_with_spin_orbit_eV": 0.0, "states_at_fermi_level_with_spin_orbit_per_eV_per_atom": 0.42, "dimensions_of_bonding": 2, "is_polar": true, "nearest_neighbours_Å": {"V–Se": 2.57, "Nb–Te": 2.79}, "neighbours": {"Nb1 and Nb2": "6 Te at 2.79 Å [NbTe₆ trigonal prism]", "V": "6 Se at 2.57 Å [VSe₆ trigonal prism]", "Te1, Te2, Te3 and Te4": "3 Nb at 2.79 Å", "Se1 and Se2": "3 V at 2.57 Å"}, "shortest_distances_of_other_pairs_Å": {"Nb–Nb": 3.6, "V–V": 3.6}, "lowest_mixture_of_other_formulas": [{"formula": "Nb3VSe6", "space_group": "P6_322", "share_of_atoms": 0.37, "formation_energy_eV_per_atom": -1.119, "structure_is_from": "the Materials Project"}, {"formula": "NbTe2", "space_group": "C2/m", "share_of_atoms": 0.222, "formation_energy_eV_per_atom": -0.547, "structure_is_from": "the Materials Project"}, {"formula": "VTe2", "space_group": "Pa-3", "share_of_atoms": 0.222, "formation_energy_eV_per_atom": -0.547, "structure_is_by_analogy": true}, {"formula": "NbTe4", "space_group": "P4/ncc", "share_of_atoms": 0.185, "formation_energy_eV_per_atom": -0.385, "structure_is_from": "the Materials Project"}], "energy_above_that_mixture_meV_per_atom": 141}, "structure": {"cell": {"a": 3.597, "c": 20.79}, "sites": [["Nb", "1a", 0, 0, 0], ["Nb", "1b", "1/3", "2/3", 0.3426], ["V", "1a", 0, 0, 0.6577], ["Te", "1a", 0, 0, 0.2528], ["Te", "1a", 0, 0, 0.4321], ["Te", "1b", "1/3", "2/3", 0.0898], ["Te", "1b", "1/3", "2/3", 0.9106], ["Se", "1b", "1/3", "2/3", 0.585], ["Se", "1b", "1/3", "2/3", 0.7302]], "relaxed_in": "r²SCAN+rVV10", "before_relaxation": {"source": "a calculated one from the Alexandria database", "space_group": "P3m1", "cell": {"a": 3.567, "c": 22.367}, "sites": [["Nb", "1a", 0, 0, 0], ["Nb", "1b", "1/3", "2/3", 0.3319], ["V", "1a", 0, 0, 0.6495], ["Te", "1a", 0, 0, 0.247], ["Te", "1a", 0, 0, 0.4173], ["Te", "1b", "1/3", "2/3", 0.0848], ["Te", "1b", "1/3", "2/3", 0.9144], ["Se", "1b", "1/3", "2/3", 0.5803], ["Se", "1b", "1/3", "2/3", 0.7186]]}}, "notes_on_the_results": {"notes": ["Through its 6 Te, each Nb shares edges with 6 Nb. Through its 6 Se, V shares edges with 6 V.", "The strongest bonds, judged by their lengths, form layers, and the shortest contact between those is Te–Se at 3.75 Å.", "The magnetic order is undecided, since the lowest states are too close to rank with confidence."]}, "run_times": {"relaxation_and_ground_state": ["The learned potential PET-OMat, first guess at the structure, which DFT may not use (9 atoms): 10 s on 4 vCPUs (AMD EPYC).", "r²SCAN+rVV10 single point, 6 runs (9 atoms): from 16 s (49 k-points, spin-polarised) to 68 s (200 k-points, spin-polarised, light settings) on 4 vCPUs, summing to 4.1 min.", "r²SCAN+rVV10 single point, 20 runs (spin-polarised, light settings): from 6 s (9 atoms, 200 k-points) to 66 s (36 atoms, 72 k-points) on 16 vCPUs (AMD EPYC), summing to 6.5 min.", "r²SCAN+rVV10 relaxation, 9 runs (spin-polarised): from 12 s (9 atoms, 225 k-points, 2 steps) to 73 s (18 atoms, 225 k-points, 5 steps) on 16 vCPUs (AMD EPYC), summing to 4.9 min.", "r²SCAN+rVV10 single point with band energies (9 atoms, 450 k-points, bands at 115 k-points, spin-polarised): 37 s on 16 vCPUs (AMD EPYC).", "r²SCAN+rVV10 single point with density of states (9 atoms, 144 k-points, 1,152-point k-mesh for the density of states, spin-polarised): 22 s on 16 vCPUs (AMD EPYC).", "r²SCAN+rVV10+SOC single point with density of states (9 atoms, 144 k-points, 1,152-point k-mesh for the density of states): 66 s on 16 vCPUs (AMD EPYC).", "Together these used 3.9 vCPU-hours."]}}